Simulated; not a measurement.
{"formula": "SrTeO3", "space_group": "R-3", "property": "refractive index and optical absorption", "method": {"name": "r²SCAN+rVV10 by independent particles, moved to HSE06's gap, without excitons, local fields, phonons or spin–orbit coupling", "program": "dft", "known_error": "In our tests on 54 crystals with direct gaps over 1.2 eV, it missed the refractive index measured below the gap by 3% on average, while Abbe numbers were about a quarter too high, and absorption near the edge was often only half the measured."}, "notes": ["Local fields would lower the index and the absorption most for light polarised perpendicular to its layers. In our tests on four layered semiconductors, that index less the one within the layers was 0.2 to 0.6 too high, so a large birefringence may be half the real one, and a small one many times too small or of the wrong sign.", "Coordinates of k are in the reciprocal axes of the conventional cell.", "The remaining notes are on the crystal's structure and ground state.", "The gap in r²SCAN+rVV10 is typically 20 to 30% too narrow, by our tests."], "caution": "The crystal's structure or ground state is in some doubt; see the notes after the results.", "values": {"refractive_index_at_long_wavelengths": 1.84, "electronic_permittivity": 3.39, "refractive_index_at_589_nm": 1.88, "refractive_index_at_589_nm_by_polarisation": {"across c": 1.93, "along c": 1.78}, "birefringence_at_long_wavelengths": 0.142, "birefringence_at_589_nm": 0.153, "abbe_number": 32, "onset_of_direct_absorption_at_1_per_μm_eV": 5.12, "onset_above_band_gap_eV": 0.4, "onset_of_direct_absorption_at_10_per_μm_eV": 5.38, "direct_absorption_at_589_nm_per_μm": 0, "efficiency_of_an_ideal_solar_cell_0.5_μm_thick_by_direct_absorption_percent": 0.0}, "structure": {"cell": {"a": 5.894, "c": 18.26}, "sites": [["Sr", "6c", 0, 0, 0.1612], ["Te", "6c", 0, 0, 0.3817], ["O", "18f", 0.01, 0.2898, 0.4277]], "relaxed_in": "r²SCAN+rVV10", "starting_structure": "a calculated one from the Open Quantum Materials Database"}, "ground_state": {"method": "r²SCAN+rVV10", "program": "dft", "energy_above_hull_meV_per_atom": 108, "magnetic_order": "none"}, "notes_on_the_results": {"notes": ["Every transition is moved up by 0.91 eV, which makes the least direct gap 5.09 eV, as in HSE06. The band gap in HSE06 is 4.72 eV, and without phonons nothing is absorbed between the two.", "The transition across r²SCAN+rVV10's least direct gap, at the zone-boundary point k = (0, 0, 1.5), is allowed: its Kane energy 2|p|²/m is 1.29 eV, as a mean over polarisations (0.00 across c and 3.9 along c).", "The polarisations' onsets lie close together: their spread, from where one reaches 1 per μm to where all do, is 0.03 eV.", "Up to 12 eV, the mean ε₂, smoothed by 0.1 eV, has peaks of 4.0 at 6.7 eV, 4.4 at 7.5 eV, 3.9 at 9.3 eV and 2.6 at 10.8 eV.", "The onsets share the error of HSE06's gap. In our tests on crystals other than halides to which it gave 4 to 6 eV, HSE06 missed 14 measured band gaps by 0.4 eV on average, nearly always too narrow, and 28 edges of absorption by as much, either way.", "The remaining notes are on the crystal's structure and ground state.", "The crystal lies 108 meV per atom above another structure of this formula, one from the Materials Project in space group P2_1/c."]}, "run_times": {"this_property": ["HSE06 single point with band energies (10 atoms, 25 k-points, bands at 6 k-points): 12 s on 16 vCPUs (Intel Xeon).", "r²SCAN+rVV10 single point with independent-particle optics (10 atoms, 100 k-points, 91 bands, k·p interpolation between the k-points): 46 s on 4 vCPUs (Intel Xeon).", "r²SCAN+rVV10 single point with independent-particle optics (10 atoms, 100 k-points, 1 k-point for the optics, 30 empty bands): 24 s on 4 vCPUs (Intel Xeon).", "Together these used 7.9 vCPU-minutes."]}}